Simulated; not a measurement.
{"formula": "Cs4As3", "space_group": "Cmcm", "property": "magnetic ground state among collinear orders", "method": {"name": "r²SCAN+rVV10", "program": "dft", "known_error": "On insulators without a U in our tests, it told rightly whether a magnet has a net moment or is an antiferromagnet in 124 of 135, missed measured ordered moments by 0.4 μB on average, and gave an order to 9 of 22 that really have none. Its competing phases and elements may have used any of our builds. Put on one zero, their energies agreed within 0.13 meV per atom in nine of ten, but about one magnetic run in fifty ended in another state."}, "notes": ["The moments are spins alone, and a site's is that within a sphere whose radius is about 0.4 of its atom's shortest bond.", "A label such as As1 counts that element's sites, in the structure's order."], "caution": "Some of these results are doubtful; see the notes after them.", "values": {"magnetic_order": "antiferromagnetic", "kind_of_order_is_decided_in_this_method": true, "net_moment_μB_per_formula_unit": 0.0, "site_moments_μB": {"As1": [0.12, -0.12], "As2": [0.07, -0.07]}, "list_of_orders": [{"order": "the ground state's order", "energy_meV_per_magnetic_atom": -7.6}, {"order": "parallel spins", "energy_meV_per_magnetic_atom": 0}, {"order": "no moments", "energy_meV_per_magnetic_atom": 14.7}]}, "structure": {"cell": {"a": 5.648, "b": 12.379, "c": 15.997}, "sites": [["Cs", "4a", 0, 0, 0], ["Cs", "4c", 0, 0.0249, 0.25], ["Cs", "8f", 0, 0.3136, 0.1122], ["As", "4c", 0, 0.723, 0.25], ["As", "8f", 0, 0.377, 0.6207]], "relaxed_in": "r²SCAN+rVV10", "starting_structure": "a calculated one, made by putting other elements into a structure from the Materials Project or the Crystallography Open Database and relaxing it with the learned potential PET-OMat"}, "ground_state": {"method": "r²SCAN+rVV10", "program": "dft", "energy_above_hull_meV_per_atom": 9}, "notes_on_the_results": {"notes": ["By their coarse meshes of k-points, the list's energies can be several meV off.", "Spins are parallel out to 4.92 Å, and opposed in all of the As1–As1 pairs at 5.65 Å and in all of the As2–As2 pairs at 5.65 Å. The spins form (110) layers 1.8 to 3.4 Å apart, two up and two down.", "This is the lowest state found from seven collinear starts. The list's distances and energies, per As, are from rougher runs with fewer k-points, on the structure relaxed from parallel spins. With the two compared states relaxed and with the full k-points, this state lies 7.7 meV per As below parallel spins. Most of the moment lies outside the spheres of the atoms that count as magnetic, so these energies aren't couplings between those atoms' spins. In the list, the states at 0 and +14.7 are metals.", "In r²SCAN+rVV10, a gap as narrow as this crystal's is often half the real one, or less."]}}